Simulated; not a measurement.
{"formula": "C5H4Cl2Cu3N3", "space_group": "P2_1/m", "property": "spin–orbit splittings at the band edges", "method": {"name": "r²SCAN with spin–orbit coupling", "program": "dft", "known_error": "In our tests on 11 semiconductors with no atom heavier than tellurium, r²SCAN's split-off energies were typically 5% under the measured ones (in Carrier and Wei, arXiv:cond-mat/0403409), while its gaps are usually too narrow, and its spin splittings have had only one test against measurement (Sakano et al., arXiv:1205.3005)."}, "notes": ["The bands, and so the gap, were made self-consistent with spin–orbit coupling, with no atom moved.", "The crystal has an inversion, which with time reversal keeps every level twofold, so no band's spins are split.", "Coordinates of k are in the reciprocal axes of the conventional cell.", "The remaining notes are on the crystal's structure and ground state.", "r²SCAN binds monovalent Cu in halides too weakly against divalent Cu and the metal, by 0.3 to 0.5 eV for each Cu atom in our tests against measurement. So it makes the real CuCl, CuBr and CuI unstable, and halides with less Cu too stable.", "r²SCAN+rVV10 puts Cu's and Ag's filled d levels too high, so such a compound's gap is typically 0.6 to 1.1 eV too narrow, and can close."], "caution": "The crystal's structure or ground state is in some doubt; see the notes after the results.", "values": {"r²SCAN_gap_without_the_coupling_eV": 0.91, "r²SCAN_gap_with_the_coupling_eV": 0.9, "valence_top_at": "zone-boundary point k = (0.5, 0, −0.5)", "conduction_bottom_at": "zone-boundary point k = (0.5, 0, −0.5)", "valence_spin_splitting_meV": 0, "valence_spin_splitting_coefficient_α_eV_Å": 0, "conduction_spin_splitting_meV": 0, "conduction_spin_splitting_coefficient_α_eV_Å": 0}, "structure": {"cell": {"a": 3.521, "b": 16.795, "c": 6.963, "beta": 90.99}, "sites": [["Cu", "2e", 0.108, 0.25, 0.372], ["Cu", "4f", 0.4373, 0.1767, 0.758], ["C", "2e", 0.3449, 0.25, 0.9609], ["C", "4f", 0.3812, 0.0024, 0.8171], ["C", "4f", 0.4187, 0.5693, 0.9138], ["N", "2e", 0.2825, 0.25, 0.1271], ["N", "4f", 0.4615, 0.072, 0.9027], ["H", "4f", 0.2836, 0.0042, 0.6686], ["H", "4f", 0.355, 0.6254, 0.8435], ["Cl", "4f", 0.0923, 0.6422, 0.4621]], "relaxed_in": "r²SCAN+rVV10", "starting_structure": "a measured one from the Crystallography Open Database"}, "ground_state": {"method": "r²SCAN+rVV10", "program": "dft", "energy_above_hull_meV_per_atom": 220, "magnetic_order": "none"}, "notes_on_the_results": {"notes": ["Without the coupling, neither edge is a threefold level that lies clear of the other bands, so no split-off energy is given.", "The remaining notes are on the crystal's structure and ground state.", "Its volume ends 5% smaller than in the measured structure from which it began."]}, "run_times": {"this_property": ["r²SCAN single point (34 atoms, 24 k-points): 20 s on 4 vCPUs (AMD EPYC).", "r²SCAN single point (34 atoms, 108 k-points): 17 s on 16 vCPUs (AMD EPYC).", "r²SCAN single point with band energies, 3 runs (34 atoms, 72 k-points): from 12 s (bands at 11 k-points) to 34 s (bands at 143 k-points) on 16 vCPUs (AMD EPYC), summing to 66 s.", "r²SCAN+SOC single point with band energies (34 atoms, 36 k-points, with a search for the band edges over many further k-points): 25 s on 16 vCPUs (AMD EPYC).", "Together these used 30 vCPU-minutes."]}}